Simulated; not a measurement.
{"formula": "Cd2GeP4", "space_group": "Pnma", "property": "point defect", "of": {"defect": "C on P's site", "site": ["P", "8d", 0.0433, 0.5151, 0.6708]}, "method": {"name": "r²SCAN supercell at one k-point, searched from several starting structures in PBEsol, corrected for its size, and set against HSE06's band edges", "program": "VASP 6.6.1, with our DFT code for the band edges and the permittivity, and pydefect 0.10.1 for the correction", "known_error": "Twenty-four acceptors' levels were 0.26 eV from measured ones on average, and mostly too deep; formation energies were 0.5 eV off for Schottky and Frenkel pairs, nearly all in halides, and a like calculation of neutral oxygen vacancies was 0.8 eV off."}, "notes": ["Only the nearest neighbours are listed, so longer bonds may be left out."], "caution": "Some of these results are doubtful; see the notes after them.", "structure": {"cell": {"a": 7.056, "b": 7.043, "c": 12.35}, "sites": [["Cd", "8d", 0.0914, 0.0185, 0.1331], ["Ge", "4c", 0.418, 0.25, 0.9206], ["P", "4c", 0.0959, 0.25, 0.4168], ["P", "4c", 0.0992, 0.25, 0.9621], ["P", "8d", 0.0433, 0.5151, 0.6708]], "relaxed_in": "r²SCAN", "starting_structure": "a guess, made by putting other elements into another crystal's structure, and relaxing or resizing it with learned potentials"}, "values": {"host_band_gap_eV": 1.26, "stable_charges": [0, -1], "transition_levels": [{"charges": "0/-1", "above_valence_band_eV": 0.04, "below_conduction_band_eV": 1.22, "kind": "shallow acceptor"}], "formation_energy_with_fermi_level_at_valence_band_top_eV": {"0": 2.67, "-1": 2.71}, "formation_energy_with_fermi_level_in_mid_gap_eV": 2.08, "growth_for_these_energies": {"favours_the_defect": "most", "chemical_potentials_from_elements_at_0_K_eV": {"C": 0.0, "P": -0.27}, "in_equilibrium_with": ["the phases into which the crystal would decompose, in its place", "elemental C", "solid CdP₂ from the Materials Project", "solid Cd₃P₂ from the Materials Project"]}}, "ground_state": {"method": "r²SCAN", "program": "our DFT code", "energy_above_hull_meV_per_atom": 31, "magnetic_order": "none"}, "notes_on_the_results": {"notes": ["Charges from +1 to −1 were calculated, in a supercell of 56 atoms whose images lie 10.0 Å apart. There, at one mean-value k-point, away from Γ, VASP relaxed ten defect structures with PBEsol, and then, with r²SCAN, the best at each charge that the defect held. A relaxation stops, often at its first step in the second functional, once it is predicted to gain under 4 meV more in the first or 8 meV in the second, and that gain is counted. One that runs out of steps may have up to 50 meV left. The size correction (after Kumagai and Oba) uses a static permittivity of 13.5 to 15.4 by axis. Of three sites it is on the one that is lowest at a charge of −1, by 0.07 and 0.47 eV in PBEsol. Its other charges were started only there, and on another site its levels may differ.", "Aligned by the mean electrostatic potential, HSE06's valence-band top lies 0.24 eV below r²SCAN's, and its conduction-band bottom 0.16 eV above r²SCAN's, whose gap is 0.87 eV with the supercell's settings. Unless it is said below, a deep level stays put while those edges move, so its depth changes by that edge's shift.", "The level (0/−1) is shallow: no deeper state of its hole was found by a search that began in PBEsol, and a hydrogen-like model with a calculated band mass of 0.62 free-electron masses binds it by roughly 0.04 eV.", "At a charge of −1, it has 1 P at 1.82 Å, 1 Ge at 2.00 Å and 2 Cd at 2.29 Å, where P had 1 P at 2.21 Å, 1 Ge at 2.35 Å and 2 Cd at 2.61 Å.", "These energies put the crystal 31 meV per atom above its competing phases of other formulas, so it is taken as level with them, which narrows the chemical potentials' range or fixes them.", "The remaining notes are on the crystal's structure and ground state.", "At its size, the gap in r²SCAN is typically 20 to 40% too narrow, by our tests, and can be under half the real one."]}, "run_times": {"this_property": ["Our DFT code, r²SCAN single point (28 atoms, 18 k-points): 19 s on 4 vCPUs (AMD EPYC).", "Our DFT code, HSE06 single point with band energies (28 atoms, 24 k-points, bands at 6 k-points): 4.4 min on 32 vCPUs (AMD EPYC).", "Our DFT code, r²SCAN single point with band energies (28 atoms, 32 k-points, bands at 4 k-points): 36 s on 4 vCPUs (AMD EPYC).", "Our DFT code, r²SCAN DFPT Γ-point phonons, permittivity and Born charges with their ground state (28 atoms, 48 k-points, 320-point k-mesh for the density and further k-points of its own for the field's response): 7.6 min on 16 vCPUs (AMD EPYC).", "pydefect, finite-size charge corrections, 9 runs: 2 s each on 4 vCPUs (Intel Xeon), summing to 18 s.", "Its runs, timed or not, include those on the perfect crystal, and any on an element, but not those behind its hull of competing phases."]}}